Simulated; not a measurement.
{"formula": "La12Co5Zn", "space_group": "Immm", "property": "orbital make-up of the electronic states", "method": {"name": "r²SCAN, with Löwdin's projections of the states", "program": "our DFT code", "known_error": "In our tests on 61 crystals, our DFT code and VASP agreed within 0.05 eV on a centre and 1 point on a share nine times in ten, but another choice of orbitals often changes a share by 10 to 60% of itself, and typically moves a centre by 0.1 eV, or by 0.3 for an early metal's d and 0.7 for a metal's p."}, "notes": ["Our DFT code projects the states on free atoms' orbitals, made orthogonal by Löwdin's method, and our own script averages over energy, so counts and shares are approximate.", "A shell's centre is the mean energy of the middle 80% of its filled states, over all its element's atoms, and its marks are the means around their 10% and 90% points. Its count includes its share of the bonds, so a formally empty shell has one too.", "In our tests against measurement (in arXiv:1505.05245 and arXiv:2007.11150), r²SCAN put the d states of Zn and Cd 1.6 to 3.2 eV too high.", "Energies are from the Fermi level, and states are counted down to −12 eV, or −17 for La 5d and Zn 3d. A shell may have gaps between its marks, so its centre is a mean and needn't be a level. Weight in a distant band can pull a mark far out, and the centre too.", "Densities of states are of both spins, and are converged to about 5%, except beside narrow peaks and in dips. Those at the Fermi level are averaged over about 0.1 eV, so beside a steep edge they take in its tail.", "The rest of the states lies in shells that aren't named, such as most elements' outer s, or in no orbital, as between the atoms. Most metals' empty p shells aren't projected on, so their neighbours' counts and shares take in part of that weight.", "The d shell of La is wide enough to take in part of the neighbours' states, so its weight in the filled states and at the Fermi level can be too high.", "The f shell of La is empty in the free atom, so its count is mixed in from other states, and its weight in the filled states and at the Fermi level depends much on the projection.", "The remaining notes are on the crystal's structure and ground state.", "r²SCAN puts the magnetic metals Cr, Fe and Co too low in energy beside many of their compounds, so one that has been made can seem unstable, most of all where that element is among its competing phases.", "r²SCAN can give a metal moments that are too large, or that the real one lacks, and can choose the wrong order."], "caution": "The crystal's structure or ground state is in some doubt; see the notes after the results.", "structure": {"cell": {"a": 9.486, "b": 10.041, "c": 10.404}, "sites": [["La", "8l", 0, 0.1908, 0.2133], ["La", "8m", 0.313, 0, 0.3323], ["La", "8n", 0.3026, 0.1712, 0], ["Co", "2a", 0, 0, 0], ["Co", "4g", 0, 0.3108, 0], ["Co", "4j", 0.5, 0, 0.1448], ["Zn", "2c", 0.5, 0.5, 0]], "relaxed_in": "r²SCAN", "starting_structure": "a calculated one from the Alexandria database"}, "values": {"filled_shells": {"La 5d": {"electrons_per_atom": 2.4, "centre_eV": -1.47, "lower_mark_eV": -3.0, "upper_mark_eV": -0.3}, "La 4f": {"electrons_per_atom": 0.2, "centre_eV": -1.22, "lower_mark_eV": -2.4, "upper_mark_eV": -0.2}, "Co 3d": {"electrons_per_atom": 7.9, "centre_eV": -1.7, "lower_mark_eV": -2.5, "upper_mark_eV": -0.9}, "Zn 3d": {"electrons_per_atom": 10.0, "centre_eV": -6.9, "lower_mark_eV": -6.9, "upper_mark_eV": -6.9}}, "states_at_the_fermi_level_per_eV_per_atom": 0.69, "mean_states_per_eV_per_atom_in_ranges_from_the_fermi_level": {"−1.5 to 0 eV": 1.29, "−0.3 to 0 eV": 0.84, "0 to 0.3 eV": 0.72, "0 to 1.5 eV": 1.25}, "shares_at_the_fermi_level_percent": {"La 5d": 62, "Co 3d": 14, "La 4f": 7, "the rest": 17}, "states_at_the_fermi_level_per_eV_per_atom_of_its_element": {"La 5d": 0.64, "La 4f": 0.069, "Co 3d": 0.36, "Zn 3d": 0.005}}, "ground_state": {"method": "r²SCAN", "program": "our DFT code", "energy_above_hull_meV_per_atom": 44, "magnetic_order": "antiferromagnetic", "kind_of_order_is_decided_in_this_method": false}, "notes_on_the_results": {"notes": ["Within 1.5 eV of the Fermi level the density of states, per eV and atom and averaged over about 0.1 eV, is highest (2.36) at the lower end of that range. Within 1.5 eV of the Fermi level it is lowest (0.67) at +0.05 eV.", "The remaining notes are on the crystal's structure and ground state.", "The crystal's relaxation moved far from the starting structure.", "The magnetic order is undecided, since the lowest states are too close to rank with confidence."]}, "run_times": {"this_property": ["Our DFT code, r²SCAN single point with density of states (36 atoms, 4×4×4 k-mesh, 7×7×7 k-mesh for the density of states, spin-polarised): 21 min on 16 vCPUs (AMD EPYC)."]}}